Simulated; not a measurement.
{"formula": "V2MnNiIr2Al2", "space_group": "P-4m2", "property": "optical response and colour of a metal", "method": {"name": "r²SCAN", "program": "dft", "known_error": "In our tests on 21 metals, its reflectance near 633 nm missed the measured one by 4 percentage points in the median, but by 19 to 28 in copper, TiN and AuAl₂, and in an earlier test by 38 in VN."}, "notes": ["The spectrum is that of independent particles, without local fields or spin–orbit coupling. The free electrons' damping isn't calculated, but taken as 0.1 eV. The transitions between bands are smeared by 0.1 eV, and their lifetimes, which would smooth peaks and dips, are left out.", "A reflectance is a flat surface's at normal incidence, and the colour is that of its mirror reflection in daylight. They and ε are means over polarisations. The film is free-standing and has that mean ε, and the sunlight is AM1.5G. The sphere is far smaller than the wavelength, and a value for a range is a mean over photon energy.", "These are the figures of the magnetic order that is given, and can change much with that order. The plasma energy and colour can be far off if the moments are false.", "The lowest plasmon is taken as the first energy at which ε₁ rises through zero with an ε₂ under 2, or under 5 if that zero is sharp. The strongest peak of energy loss can lie far higher. Over 8 eV ε₁ often grazes zero, so the plasmon can be many eV wide, and another zero could have counted. Its energy hasn't been tested against measurement.", "The remaining notes are on the crystal's structure and ground state.", "r²SCAN can give a metal moments that are too large, or that the real one lacks, and can choose the wrong order."], "values": {"unscreened_plasma_energy_of_free_electrons_eV": 3.82, "least_unscreened_plasma_energy_over_polarisations_eV": 3.34, "polarisation_of_plasmon_and_onset": "along c", "lowest_plasmon_eV": 19.76, "interband_onset_eV": null, "reflectance_percent": {"450 nm": 49, "550 nm": 50, "633 nm": 50, "650 nm": 51}, "permittivity_at_633_nm": {"ε1": 4.6, "ε2": 20}, "interband_ε2": {"0.5 eV": 74, "0.75 eV": 45, "1 eV": 29, "1.25 eV": 20, "1.5 eV": 21, "2 eV": 19, "3 eV": 18, "5 eV": 9.6}, "colour_CIELAB": {"L*": 76, "a*": 0, "b*": 0, "C*": 0}, "sunlight_absorbed_by_an_opaque_piece_percent": 44, "daylight_through_a_10_nm_film_percent": 22, "width_of_hyperbolic_range_eV": 0.0, "absorption_of_a_small_sphere_in_water_um2_per_um3": {"400 to 700 nm": 12, "700 to 1350 nm": 5.6}, "mean_interband_ε2_from_800_to_2500_nm": 34}, "structure": {"cell": {"a": 4.115, "c": 6.258}, "sites": [["V", "2g", 0, 0.5, 0.2404], ["Mn", "1a", 0, 0, 0], ["Ni", "1c", 0.5, 0.5, 0.5], ["Ir", "1b", 0.5, 0.5, 0], ["Ir", "1d", 0, 0, 0.5], ["Al", "2g", 0, 0.5, 0.7384]], "relaxed_in": "r²SCAN", "starting_structure": "a calculated one from the Open Quantum Materials Database"}, "ground_state": {"method": "r²SCAN", "program": "dft", "energy_above_hull_meV_per_atom": 91, "magnetic_order": "ferrimagnetic"}, "notes_on_the_results": {"notes": ["The free electrons' plasma energy is 3.82 eV (3.3 across c and 4.6 along c). The plasmon is given for light polarised along c, where the crystal conducts best. That polarisation's ε₁ first rises through zero at 1.52 eV, but with an ε₂ of 20 that is too damped to count as a plasmon. The lowest zero that is sharp, or has little loss, is the plasmon at 19.76 eV.", "For light polarised along c, the ε₂ of the transitions between bands is already over 1 at 0.3 eV, the lowest energy that is looked at, so no onset is given. A clear window, in which it stays under 1 just above the plasmon, is looked for only where the plasmon lies under 5 eV.", "At 633 nm, depending on the polarisation, it reflects 51% across c and 49% along c, a contrast of 2 points.", "The absorption of a small sphere of it in water has no strong, clear peak between 0.5 and 5 eV, but rises to 55 μm² per μm³ by 5 eV. The sphere's plasmon needs ε₁ near −3.5 and a small ε₂.", "From 1.19 eV to 1.52 eV, ε₁ is negative for one polarisation and positive for another. But to count as hyperbolic it has to be larger in size than ε₂ in both, and no such range is 0.05 eV wide. Within that stretch it comes nearest at 1.30 eV, where ε is 4.1 + 21i across c and −4.4 + 20i along c."]}, "run_times": {"this_property": ["r²SCAN single point with independent-particle optics (8 atoms, 810 k-points, 405-point k-mesh for the optics, 116 bands, k·p interpolation between the k-points, spin-polarised): 2.5 min on 4 vCPUs (AMD EPYC)."]}}